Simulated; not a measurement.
{"formula": "BiMg2VO6", "space_group": "Pnma", "property": "the electronic and static permittivities, Born charges and optical vibrations at Γ", "method": {"name": "the dielectric response, starting from the crystal as relaxed in r²SCANh", "program": "our DFT code", "run_in": "r²SCANh", "by_quantity": ["birefringence: r²SCANh, of the electrons alone, at long wavelengths; in size", "refractive index: r²SCANh, of the electrons alone, at long wavelengths"], "in_general": "Perturbation theory gives the electronic permittivity and, except in most magnets, the Born charges. Where it can't take the ground state's functional, another stands in. Harmonic vibrations give the ions' part. Against measurements, r²SCAN's electronic permittivity was typically 5% off (HSE06's 2%), at worst 31% high or 66% low, and the top frequency 3%. Across 120 crystals, r²SCAN's static permittivity was typically 4% off below 20, and 21% above. Our DFT code gives the electrons' response and force constants. A repeat uses VASP. Our own scripts take slopes where runs give only forces or Berry phases, impose symmetry and sum rules, find the modes, and apply Gonze and Lee's formulas.", "caveats": ["Our DFT code calculated the response to a field and the vibrations at Γ by perturbation theory in r²SCANh, for the relaxed crystal. The force constants come from a coarser k-mesh than usual, and are corrected by the change that r²SCAN shows between the two. The field's k-mesh was a little too coarse. So the response is corrected by two thirds of the change that r²SCAN shows from that mesh to a converged one, since HSE06's electronic permittivity changed by about that share in our tests.", "Those differ slightly, which adds to the error of any difference between the runs, and can by itself fail a check."]}, "structure": {"cell": {"a": 12.228, "b": 5.434, "c": 7.887}, "sites": [["Bi", "4c", 0.0921, 0.25, 0.0112], ["Mg", "4c", 0.4066, 0.25, 0.1874], ["Mg", "4c", 0.4154, 0.25, 0.8019], ["V", "4c", 0.1986, 0.25, 0.4815], ["O", "4c", 0.2599, 0.25, 0.2916], ["O", "4c", 0.2927, 0.25, 0.6363], ["O", "8d", 0.0064, 0.5026, 0.8305], ["O", "8d", 0.1174, 0.5082, 0.4937]], "relaxed_in": "r²SCANh", "starting_structure": "a calculated one from the Materials Project"}, "values": {"electronic_permittivity": 3.63, "static_permittivity": 11.8, "refractive_index": 1.906, "birefringence": 0.139, "lowest_optical_vibration_at_Γ_in_cm⁻¹": 38, "highest_vibration_at_Γ_without_the_longitudinal_shift_in_cm⁻¹": 998, "highest_vibration_at_Γ_with_the_longitudinal_shift_in_cm⁻¹": 998}, "notes_on_the_results": {"notes": ["Our DFT code calculated the response to a field and the vibrations at Γ by perturbation theory in r²SCANh, for the relaxed crystal. The force constants come from a coarser k-mesh than usual, and are corrected by the change that r²SCAN shows between the two. The field's k-mesh was a little too coarse. So the response is corrected by two thirds of the change that r²SCAN shows from that mesh to a converged one, since HSE06's electronic permittivity changed by about that share in our tests. Uncorrected, its mean is 3.61.", "Electronic permittivity ε∞, with the ions held: 3.48 along a, 3.98 along b and 3.44 along c, with a mean of 3.63. Well below the gap and above the vibrations, the mean gives a refractive index of 1.906, and the birefringence is 0.139.", "Born charges in e, as means over directions, with their range over an element's sites: Bi +3.46, Mg +2.35 to +2.36, V +3.57, O −2.09 to −1.74.", "Static permittivity, with the ions free and the cell held: 8.03 along a, 17.3 along b and 9.96 along c, with a mean of 11.8. Of the 8.12 that the ions add to the mean, 2.12 comes from the vibration at 69 cm⁻¹ (kinetic energy 44% O, 35% Bi and 17% V), 1.14 from that at 306 cm⁻¹ (83% O and 17% Mg) and 0.73 from that at 88 cm⁻¹ (55% O, 26% Bi and 18% V). The polar vibrations' mean frequency, weighted by what each adds and taken over inverse squares, is 108 cm⁻¹.", "Optical vibrations at Γ, without the longitudinal shift, run from 38 to 998 cm⁻¹, and number 117. The lowest one's kinetic energy is 80% Bi and 13% O, and the highest one's 78% O and 20% V. With the field that a long polar wave brings, the polar vibrations reach 991 cm⁻¹ at most, so the highest frequency is still the 998 of one that isn't polar."]}, "run_times": {"this_calculation": ["Our DFT code, r²SCANh DFPT Γ-point phonons with their ground state (40 atoms, 8 k-points): 56 min on 32 vCPUs (Intel Xeon).", "Our DFT code, r²SCAN DFPT Γ-point phonons with their ground state, 2 runs (40 atoms): 59 s (8 k-points) and 99 s (24 k-points) on 16 vCPUs (AMD EPYC).", "Our DFT code, r²SCANh single point (40 atoms, 6 k-points): 25 s on 16 vCPUs (AMD EPYC).", "Our DFT code, r²SCANh DFPT permittivity and Born charges with their ground state (40 atoms, 6 k-points): 14 min on 16 vCPUs (Intel Xeon).", "Our DFT code, r²SCAN DFPT permittivity and Born charges with their ground state (40 atoms, 6 k-points): 81 s on 16 vCPUs (AMD EPYC).", "Our DFT code, r²SCAN DFPT permittivity and Born charges with their ground state (40 atoms, 24 k-points, further k-points of its own for the field's response): 62 s on 16 vCPUs (AMD EPYC).", "Together these used 35 vCPU-hours."]}}